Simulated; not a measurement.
{"formula": "YScSe2", "space_group": "R3m", "property": "plasma frequency and Fermi velocity", "method": {"name": "r²SCAN", "program": "The DFT code and BoltzTraP2 26.3.1", "known_error": "In our tests on 28 metals, its plasma frequencies missed the measured ones by 13% in the median and were mostly too high, most of all in the magnets Fe and FeSn, at 1.7 and 2.6 times the measured."}, "notes": ["BoltzTraP2 interpolated the bands from 266 irreducible k-points. The sums over the Fermi surface are at 300 K, without spin–orbit coupling. The plasma frequency is Drude's, unscreened. All electrons are taken to have one mean free path λ, which isn't calculated. Correlations that make electrons heavier are left out."], "structure": {"cell": {"a": 3.87, "c": 20.731}, "sites": [["Y", "3a", 0, 0, 0], ["Sc", "3a", 0, 0, 0.1772], ["Se", "3a", 0, 0, 0.4236], ["Se", "3a", 0, 0, 0.585]], "relaxed_in": "r²SCAN", "starting_structure": "a calculated one from the Alexandria database"}, "values": {"plasma_frequency_eV": 1.68, "rms_fermi_velocity_1e5_m_per_s": 3.14, "resistivity_times_mean_free_path_1e-16_ohm_m2": 57.0, "lowest_plasma_frequency_eV": 1.45, "highest_plasma_frequency_eV": 1.78, "resistivity_times_mean_free_path_along_best_axis_1e-16_ohm_m2": 51.3, "resistivity_times_mean_free_path_along_worst_axis_1e-16_ohm_m2": 73.5}, "ground_state": {"method": "r²SCAN", "program": "dft", "energy_above_hull_meV_per_atom": 59, "magnetic_order": "none"}, "notes_on_the_results": {"notes": ["The plasma frequency is 1.78 eV in the ab plane and 1.45 along c, with a root mean square of 1.68. On their own k-mesh, these sums have 0.24 states per eV and atom at the Fermi level.", "The resistivity times λ is 51.3 × 10⁻¹⁶ Ω m² in the ab plane and 73.5 along c, with a harmonic mean of 57.0.", "The remaining notes are on the crystal's structure and ground state.", "Another structure of this formula, one from Alexandria in space group R3m too but with its atoms arranged differently, lies 46 meV per atom below the crystal."]}, "run_times": {"this_property": ["r²SCAN single point with band energies, 3 runs (4 atoms, 500 k-points): from 10 s (bands at 98 k-points) to 18 s (bands at 320 k-points) on 4 vCPUs (AMD EPYC), summing to 44 s.", "BoltzTraP2, band interpolation and Boltzmann transport, 2 runs (4 atoms, 3 bands): 3 s (98 irreducible k-points) and 3 s (266 irreducible k-points) on 4 vCPUs (AMD EPYC).", "Together these used 3.3 vCPU-minutes."]}}